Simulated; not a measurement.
{"formula": "Na3Ba2YbBiSb2", "space_group": "Amm2", "property": "spin–orbit splittings at the band edges", "method": {"name": "r²SCAN with spin–orbit coupling", "program": "dft", "known_error": "In our tests on 11 semiconductors with no atom heavier than tellurium, r²SCAN's split-off energies were typically 5% under the measured ones (in Carrier and Wei, arXiv:cond-mat/0403409), while its gaps are usually too narrow, and its spin splittings have had only one test against measurement (Sakano et al., arXiv:1205.3005)."}, "notes": ["The bands, and so the gap, were made self-consistent with spin–orbit coupling, with no atom moved.", "The remaining notes are on the crystal's structure and ground state.", "r²SCAN binds trivalent Yb too weakly, by about 0.6 eV for each Yb atom beyond its usual error, and divalent YbCl₂ by 0.4, in our tests against measurement.", "r²SCAN puts ytterbium's filled 4f states too high, so the real gap may be much wider than r²SCAN's."], "structure": {"cell": {"a": 4.939, "b": 14.088, "c": 8.467}, "sites": [["Na", "2a", 0, 0, 0], ["Na", "4d", 0, 0.1214, 0.3647], ["Ba", "4e", 0.5, 0.2125, 0.0228], ["Yb", "2b", 0.5, 0, 0.6516], ["Bi", "2b", 0.5, 0, 0.2589], ["Sb", "4d", 0, 0.1551, 0.7338]], "relaxed_in": "r²SCAN+rVV10", "starting_structure": "a calculated one from the Open Quantum Materials Database"}, "values": {"r²SCAN_gap_without_the_coupling_eV": 0.09, "r²SCAN_gap_with_the_coupling_eV": 0.0}, "ground_state": {"method": "r²SCAN+rVV10", "program": "dft", "energy_above_hull_meV_per_atom": 29, "magnetic_order": "none"}, "notes_on_the_results": {"notes": ["With the coupling any gap is under 0.05 eV in this functional, so there are no band edges to tell of.", "The remaining notes are on the crystal's structure and ground state.", "Spin–orbit coupling takes the ground state's density of states at the Fermi level from 0.00 to 0.38 per eV per atom."]}, "run_times": {"this_property": ["r²SCAN single point, 3 runs (9 atoms): from 20 s (32 k-points) to 69 s (300 k-points) on 4 vCPUs (Intel Xeon), summing to 1.9 min.", "r²SCAN single point with band energies (9 atoms, 150 k-points, bands at 142 k-points): 30 s on 16 vCPUs (Intel Xeon).", "r²SCAN single point with band energies (9 atoms, 150 k-points, bands at 12 k-points): 47 s on 4 vCPUs (Intel Xeon).", "r²SCAN+SOC single point with band energies (9 atoms, 96 k-points, with a search for the band edges over many further k-points): 48 s on 16 vCPUs (AMD EPYC).", "Together these used 32 vCPU-minutes."]}}